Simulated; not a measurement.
{"material": "amorphous B₅₆Ge₃₈Si₆ oxide", "family": "silicate glasses and oxynitrides", "design": {"base": "B", "second": "Ge", "second_percent": 38, "third": "Si", "third_percent": 6, "fourth": null, "fourth_percent": 0, "nitrogen": 0}, "nominal_atomic_percent": {"B": 20.59, "Ge": 13.97, "O": 63.24, "Si": 2.21}, "method": "One cell of this glass, which learned potentials quenched from the melt and DFT then relaxed. One cell's values scatter about the glass's. Springs kept the hot anions from pairing. So fast a quench leaves more disorder than a real glass has, and the composition may really crystallise or unmix. VASP then calculated the cells in r²SCAN+rVV10 at one k-point, without spin. A cell counts as relaxed if no force is over 0.15 eV/Å. A learned potential proposes how the ions follow a strain or a field, and directions in which it slides are pinned. That can leave one cell's modulus a fifth too high. The moduli are Voigt's averages, an upper bound. Neighbours are counted within 1.32 times the cation's usual distance to its three nearest anions, and their means are over the cations. The mean bond length averages each kind of bond's median. The formation energy is from the elements' crystals and molecules, whose runs had their own cutoff and k-meshes, with no correction. The electrons' responses are plain r²SCAN's. The spectrum is of independent electrons on a finer mesh, with the empty bands raised by HSE06's shift. Tauc's line is fitted where α is 30,000 to 200,000 per cm, and no gap is given where it ends well below the cells' lowest transitions. The index is at 633 nm, from ε∞ in a finite field, with that spectrum's dispersion.", "check_against_measurements": {"summary": "Against measurements on dense films and bulk glasses of oxides and oxynitrides, this method's mean error, and its root-mean-square error in a change, were: density 1% low and 5% (45 cases); Young's modulus 18% low and 21% (29 cases); index 1% high and 3% (34 cases); dielectric constant κ 3% low and 37% (76 cases); Tauc gap 13% low and 23% (31 cases, and 1 with no value). Over amorphous materials of all sorts, they were 1% high and 2% for 50 bond lengths, and 1% high and 13% for 53 coordination numbers. No formation energy or thermal conductivity was compared.", "properties": {"density": {"bar": "met", "least_change_taken_as_resolved": "12%"}, "Young's modulus": {"bar": "missed, with an error in a change of 21% (23% among films), against a bar of 11% and 64% for predicting no change", "least_change_taken_as_resolved": "26%"}, "refractive index": {"bar": "missed, with an error in a change of 4.1% among films, against a bar of 3.5% and 19% for predicting no change", "least_change_taken_as_resolved": "7%"}, "dielectric constant κ": {"bar": "missed, with an error in a change of 37% (45% among films), against a bar of 15% and 90% for predicting no change", "least_change_taken_as_resolved": "57%"}, "Tauc gap": {"bar": "missed, with an error in a change of 23%, against a bar of 9% and 39% for predicting no change", "least_change_taken_as_resolved": "26%"}, "mean bond length": {"bar": "missed, with an error in a change of 2.7% among films, against a bar of 2% and 22% for predicting no change", "least_change_taken_as_resolved": "4%"}, "mean coordination number": {"bar": "missed, with an error in a change of 13% (15% among films), against a bar of 10% and 69% for predicting no change", "least_change_taken_as_resolved": "17%"}}}, "atoms_in_the_cell": {"B": 20, "Ge": 14, "O": 62, "Si": 2}, "density_g_per_cm3": 2.89, "youngs_modulus_gpa": 28.851, "mean_coordination": 3.444, "mean_bond_length_angstrom": 1.557, "formation_energy_ev_per_atom": -2.19, "bulk_modulus_gpa": 16.825, "shear_modulus_gpa": 11.88, "failures": [], "structure_from_the_learned_potential": {"cubic_cell_side_angstrom": 11.086, "positions_angstrom": {"B": [[6.027, 7.746, 4.709], [6.472, 6.564, 0.404], [1.633, 8.57, 8.581], [2.86, 4.527, 9.984], [3.035, 6.508, 8.356], [0.089, 10.336, 9.193], [4.189, 6.318, 1.497], [7.807, 7.809, 6.393], [2.028, 1.152, 4.67], [9.252, 2.858, 2.547], [7.825, 8.284, 2.864], [10.662, 5.743, 10.979], [9.951, 8.749, 5.64], [3.62, 9.958, 8.641], [8.569, 6.368, 1.415], [6.074, 1.65, 10.188], [0.743, 10.238, 5.182], [7.427, 2.302, 4.171], [10.925, 4.73, 6.169], [7.925, 1.07, 6.249]], "Ge": [[0.803, 10.491, 0.863], [8.803, 10.27, 1.282], [3.78, 6.439, 5.59], [8.081, 5.177, 6.451], [0.74, 3.558, 3.738], [0.406, 4.119, 8.707], [8.362, 2.146, 0.146], [3.259, 3.943, 1.778], [4.734, 10.59, 0.074], [3.277, 0.809, 2.371], [7.306, 8.847, 10.164], [0.997, 7.635, 4.365], [6.296, 10.823, 8.002], [5.977, 4.204, 5.362]], "O": [[9.314, 1.814, 9.847], [6.202, 9.686, 0.136], [10.431, 11.028, 8.303], [0.508, 10.996, 10.314], [1.444, 8.887, 0.818], [6.753, 4.128, 6.999], [7.967, 2.756, 3.005], [0.671, 7.21, 2.718], [9.628, 4.42, 6.527], [1.949, 7.259, 8.746], [4.7, 7.482, 4.536], [10.435, 10.53, 1.822], [4.585, 10.547, 7.879], [10.562, 7.573, 5.268], [0.752, 4.936, 7.175], [6.752, 2.687, 10.786], [4.336, 5.223, 2.331], [2.992, 6.957, 1.432], [7.314, 5.284, 4.83], [6.679, 1.01, 9.138], [3.8, 6.858, 7.277], [4.888, 1.195, 10.698], [0.776, 6.349, 0.183], [7.959, 0.663, 0.988], [4.23, 10.588, 1.73], [9.414, 3.052, 1.194], [8.851, 9.289, 10.886], [7.292, 5.868, 1.237], [3.072, 0.506, 4.065], [6.846, 0.244, 6.449], [9.62, 5.855, 0.757], [3.395, 5.443, 9.117], [3.645, 9.837, 10.016], [10.461, 5.003, 9.827], [10.337, 2.744, 3.357], [0.211, 4.788, 4.852], [8.166, 1.507, 4.977], [7.943, 9.622, 2.654], [6.498, 7.818, 5.991], [2.53, 9.457, 8.003], [8.291, 6.766, 7.146], [3.488, 4.303, 0.078], [1.735, 0.709, 1.543], [7.041, 7.147, 10.359], [1.52, 9.316, 4.524], [8.732, 7.444, 2.25], [4.34, 4.774, 5.376], [1.875, 2.504, 4.529], [10.578, 9.95, 5.636], [7.131, 9.351, 8.505], [5.164, 6.79, 0.667], [1.817, 3.732, 9.636], [1.12, 0.444, 5.386], [0.404, 9.015, 8.944], [8.73, 1.491, 7.245], [3.943, 2.401, 2.158], [6.794, 7.842, 3.603], [6.139, 2.693, 4.518], [1.594, 4.178, 2.333], [8.633, 8.794, 5.968], [2.164, 6.535, 4.995], [11.0, 2.563, 8.101]], "Si": [[9.858, 1.464, 8.385], [1.444, 7.341, 1.298]]}}, "structure_relaxed_by_dft": {"cubic_cell_side_angstrom": 10.943, "positions_angstrom": {"B": [[5.969, 7.683, 4.701], [6.445, 6.428, 0.429], [1.402, 8.532, 8.456], [2.88, 4.479, 9.863], [2.867, 6.515, 8.235], [10.728, 10.23, 9.17], [4.216, 6.253, 1.631], [7.659, 7.773, 6.475], [2.076, 1.129, 4.656], [9.107, 2.877, 2.391], [7.726, 8.229, 2.809], [10.683, 5.658, 10.768], [9.847, 8.626, 5.722], [3.504, 9.765, 8.468], [8.561, 6.326, 1.343], [5.852, 1.572, 10.044], [0.815, 10.087, 5.255], [7.309, 2.233, 4.002], [10.855, 4.635, 6.116], [7.811, 0.968, 5.979]], "Ge": [[0.789, 10.341, 0.882], [8.709, 10.137, 1.207], [3.714, 6.385, 5.52], [8.017, 5.146, 6.544], [0.726, 3.495, 3.644], [0.535, 3.91, 8.56], [8.16, 2.285, 10.936], [3.307, 3.871, 1.769], [4.648, 10.287, 0.048], [3.297, 0.745, 2.353], [7.253, 8.662, 9.985], [0.946, 7.516, 4.302], [6.157, 10.644, 7.845], [5.957, 4.166, 5.374]], "O": [[8.908, 2.359, 9.394], [6.211, 9.56, 0.122], [9.806, 10.902, 8.432], [0.332, 10.901, 10.24], [1.495, 8.766, 0.716], [6.691, 4.059, 7.031], [7.823, 2.782, 2.864], [0.596, 7.164, 2.641], [9.605, 4.474, 6.691], [1.724, 7.214, 8.569], [4.648, 7.409, 4.458], [10.312, 10.263, 1.892], [4.445, 10.362, 7.677], [10.385, 7.449, 5.235], [0.957, 4.684, 7.008], [6.449, 2.627, 10.695], [4.372, 5.117, 2.414], [3.027, 6.914, 1.638], [7.315, 5.245, 4.887], [6.513, 0.991, 8.977], [3.644, 6.921, 7.174], [4.671, 1.036, 10.496], [0.965, 6.189, 0.17], [8.039, 0.706, 0.728], [4.153, 10.306, 1.713], [9.238, 3.16, 1.049], [8.804, 9.11, 10.692], [7.311, 5.729, 1.217], [3.129, 0.478, 4.062], [6.749, 0.159, 6.292], [9.621, 5.912, 0.636], [3.266, 5.479, 9.008], [3.671, 9.45, 9.809], [10.49, 4.902, 9.633], [10.208, 2.679, 3.171], [0.073, 4.68, 4.755], [7.996, 1.26, 4.646], [7.736, 9.569, 2.542], [6.365, 7.773, 6.01], [2.296, 9.448, 7.925], [8.117, 6.735, 7.262], [3.541, 4.339, 0.098], [1.729, 0.703, 1.557], [6.949, 6.971, 10.189], [1.518, 9.18, 4.494], [8.65, 7.431, 2.156], [4.315, 4.729, 5.425], [1.884, 2.47, 4.437], [10.561, 9.78, 5.836], [6.995, 9.165, 8.337], [5.174, 6.739, 0.788], [1.953, 3.545, 9.503], [1.198, 0.441, 5.429], [0.16, 8.953, 8.817], [8.637, 1.566, 6.868], [4.001, 2.317, 2.101], [6.816, 7.743, 3.659], [6.086, 2.674, 4.497], [1.623, 4.124, 2.271], [8.532, 8.717, 6.035], [2.117, 6.363, 4.85], [0.026, 2.34, 7.978]], "Si": [[9.57, 1.545, 8.177], [1.501, 7.246, 1.293]]}}, "run_times": ["melt and quench on the learned potential PET-MAD-S 1.6 (with VASP's single points, to correct its pressure), 6 runs (98 to 103 atoms): 5,694 to 9,894 s each on 4 vCPUs (AMD EPYC).", "r²SCAN+rVV10 relaxation in VASP, 6 runs (98 to 103 atoms): 815 to 1,873 s each on 16 vCPUs (AMD EPYC, Intel Xeon).", "r²SCAN response to a field in VASP, 4 runs (98 atoms): 1,166 to 2,004 s each on 16 vCPUs (AMD EPYC, Intel Xeon).", "r²SCAN response to a field in VASP (again, by damped steps, as the Born charges had missed their sum rule), 3 runs (98 atoms): 1,583 to 6,452 s each on 16 vCPUs (AMD EPYC, Intel Xeon).", "r²SCAN+rVV10 force constants in VASP, 4 runs (98 atoms): 1,018 to 1,600 s each on 16 vCPUs (AMD EPYC, Intel Xeon).", "r²SCAN+rVV10 elastic constants in VASP, 5 runs (98 to 103 atoms): 1,672 to 2,827 s each on 16 vCPUs (AMD EPYC, Intel Xeon).", "HSE06 levels in VASP, 4 runs (98 atoms): 107 to 285 s each on 16 vCPUs (AMD EPYC, Intel Xeon).", "r²SCAN optical spectrum in VASP, 4 runs (98 atoms): 627 to 1,222 s each on 16 vCPUs (AMD EPYC, Intel Xeon).", "r²SCAN+rVV10 elastic constants in VASP, with no result: 2,733 s on 16 vCPUs (AMD EPYC)."]}